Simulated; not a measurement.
{"series": "Core levels of the products of the adsorption of hexyne on Si(100)", "what_changes": "how the surface is ended", "about": "These values are gathered from the members' own records, and the series may have further members that aren't given here. A pair of members is compared in the methods that have both. The methods disagree on it if two put it in opposite orders, each by more than any stated margin, and it's otherwise too close to tell if one is within that margin. Signs are counted likewise. A percentage is null where the mean size is within the margin. Agreement between methods doesn't show that they're right.", "quantities": [{"quantity": "C 1s binding energy from the clean face's vacuum level, in eV", "methods_and_checks": ["Plane-wave PAW DFT in VASP 6.6.1, as the difference of total energies with and without a core hole, corrected on a surface for the hole's periodic images. Each functional takes the same structure, which r²SCAN+rVV10 in our DFT code relaxed, mostly from a learned potential's proposal. Each element's binding energies are tied to one measured line, so the functionals' agreement on their size shows little, and it's their changes between members that test them. The runs have a frozen core, and on our test molecules r²SCAN's 2p shifts of Al, Si, P and S were on average 6 to 7% larger than all-electron PySCF's, by up to 0.6 eV, and some metals' were off by as large a share or more. A small shift whose initial- and final-state parts nearly cancel can be off by a larger one. A member with unlike atoms of an element gives the sort that its note names. Unless the quantity names an element, that atom can be of another element from one member to the next, as the one that binds comes first. Outside metals each face has its own zero, its vacuum level, so a change of binding energy between faces includes that of their potentials, and spectra wouldn't show it as it stands. Members can differ in their site and coverage, and their own records have the known errors."], "members": [{"member": "Si(100)-(2×1), with one Cl on each dimer atom", "note": "1s of C in C6H10, bonded to 2 C, and to Si of the surface", "r²SCAN": 289.27, "HSE06": 289.39, "PBEsol": 289.35}, {"member": "Si(100)-(2×1), with one H on each dimer atom", "note": "1s of C in C6H10, bonded to 2 C, and to Si of the surface", "r²SCAN": 288.43, "HSE06": 288.5, "PBEsol": 288.56}, {"member": "Si(100)-(2×1), with one OH and one H on each dimer, and every OH on the same side of the row", "note": "1s of C in C6H10, bonded to 2 C, and to Si of the surface", "r²SCAN": 288.17, "HSE06": 288.28, "PBEsol": 288.28}], "agreement": {"margin": 0.1, "all methods": {"on_each_member's_sign": {"agree": 3, "disagree": 0}, "on_each_pair's_order": {"agree": 3, "disagree": 0}}, "HSE06 against r²SCAN": {"on_each_member's_sign": {"agree": 3, "disagree": 0}, "on_each_pair's_order": {"agree": 3, "disagree": 0}, "mean_difference": 0.1, "mean_absolute_difference_as_percent_of_the_mean_size": 0.0, "mean_absolute_difference_in_changes_between_members_as_percent_of_their_mean_size": 4.5}, "PBEsol against r²SCAN": {"on_each_member's_sign": {"agree": 3, "disagree": 0}, "on_each_pair's_order": {"agree": 3, "disagree": 0}, "mean_difference": 0.107, "mean_absolute_difference_as_percent_of_the_mean_size": 0.0, "mean_absolute_difference_in_changes_between_members_as_percent_of_their_mean_size": 4.5}}}, {"quantity": "shift from free hexyne's C bonded to 2 C, in eV", "methods_and_checks": ["Plane-wave PAW DFT in VASP 6.6.1, as the difference of total energies with and without a core hole, corrected on a surface for the hole's periodic images. Each functional takes the same structure, which r²SCAN+rVV10 in our DFT code relaxed, mostly from a learned potential's proposal. Each element's binding energies are tied to one measured line, so the functionals' agreement on their size shows little, and it's their changes between members that test them. The runs have a frozen core, and on our test molecules r²SCAN's 2p shifts of Al, Si, P and S were on average 6 to 7% larger than all-electron PySCF's, by up to 0.6 eV, and some metals' were off by as large a share or more. A small shift whose initial- and final-state parts nearly cancel can be off by a larger one. A member with unlike atoms of an element gives the sort that its note names. Unless the quantity names an element, that atom can be of another element from one member to the next, as the one that binds comes first. Outside metals each face has its own zero, its vacuum level, so a change of binding energy between faces includes that of their potentials, and spectra wouldn't show it as it stands. Members can differ in their site and coverage, and their own records have the known errors."], "members": [{"member": "Si(100)-(2×1), with one Cl on each dimer atom", "note": "1s of C in C6H10, bonded to 2 C, and to Si of the surface; counted from free hexyne's C bonded to 2 C", "r²SCAN": -0.53, "HSE06": -0.51, "PBEsol": -0.58}, {"member": "Si(100)-(2×1), with one H on each dimer atom", "note": "1s of C in C6H10, bonded to 2 C, and to Si of the surface; counted from free hexyne's C bonded to 2 C", "r²SCAN": -1.37, "HSE06": -1.4, "PBEsol": -1.37}, {"member": "Si(100)-(2×1), with one OH and one H on each dimer, and every OH on the same side of the row", "note": "1s of C in C6H10, bonded to 2 C, and to Si of the surface; counted from free hexyne's C bonded to 2 C", "r²SCAN": -1.64, "HSE06": -1.62, "PBEsol": -1.65}], "agreement": {"margin": 0.1, "all methods": {"on_each_member's_sign": {"agree": 3, "disagree": 0}, "on_each_pair's_order": {"agree": 3, "disagree": 0}}, "HSE06 against r²SCAN": {"on_each_member's_sign": {"agree": 3, "disagree": 0}, "on_each_pair's_order": {"agree": 3, "disagree": 0}, "mean_difference": 0.00333, "mean_absolute_difference_as_percent_of_the_mean_size": 2.0, "mean_absolute_difference_in_changes_between_members_as_percent_of_their_mean_size": 4.5}, "PBEsol against r²SCAN": {"on_each_member's_sign": {"agree": 3, "disagree": 0}, "on_each_pair's_order": {"agree": 3, "disagree": 0}, "mean_difference": -0.02, "mean_absolute_difference_as_percent_of_the_mean_size": 1.7, "mean_absolute_difference_in_changes_between_members_as_percent_of_their_mean_size": 4.5}}}, {"quantity": "shift from free hexyne's C bonded to 2 H and 2 C, in eV", "methods_and_checks": ["Plane-wave PAW DFT in VASP 6.6.1, as the difference of total energies with and without a core hole, corrected on a surface for the hole's periodic images. Each functional takes the same structure, which r²SCAN+rVV10 in our DFT code relaxed, mostly from a learned potential's proposal. Each element's binding energies are tied to one measured line, so the functionals' agreement on their size shows little, and it's their changes between members that test them. The runs have a frozen core, and on our test molecules r²SCAN's 2p shifts of Al, Si, P and S were on average 6 to 7% larger than all-electron PySCF's, by up to 0.6 eV, and some metals' were off by as large a share or more. A small shift whose initial- and final-state parts nearly cancel can be off by a larger one. A member with unlike atoms of an element gives the sort that its note names. Unless the quantity names an element, that atom can be of another element from one member to the next, as the one that binds comes first. Outside metals each face has its own zero, its vacuum level, so a change of binding energy between faces includes that of their potentials, and spectra wouldn't show it as it stands. Members can differ in their site and coverage, and their own records have the known errors."], "members": [{"member": "Si(100)-(2×1), with one Cl on each dimer atom", "note": "1s of C in C6H10, bonded to 2 H and 2 C; counted from free hexyne's C bonded to 2 H and 2 C", "r²SCAN": -1.23, "HSE06": -1.2, "PBEsol": -1.26}, {"member": "Si(100)-(2×1), with one H on each dimer atom", "note": "1s of C in C6H10, bonded to 2 H and 2 C; counted from free hexyne's C bonded to 2 H and 2 C", "r²SCAN": -1.78, "HSE06": -1.78, "PBEsol": -1.75}, {"member": "Si(100)-(2×1), with one OH and one H on each dimer, and every OH on the same side of the row", "note": "1s of C in C6H10, bonded to 2 H and 2 C; counted from free hexyne's C bonded to 2 H and 2 C", "r²SCAN": -1.96, "HSE06": -1.92, "PBEsol": -1.94}], "agreement": {"margin": 0.1, "all methods": {"on_each_member's_sign": {"agree": 3, "disagree": 0}, "on_each_pair's_order": {"agree": 3, "disagree": 0}}, "HSE06 against r²SCAN": {"on_each_member's_sign": {"agree": 3, "disagree": 0}, "on_each_pair's_order": {"agree": 3, "disagree": 0}, "mean_difference": 0.0233, "mean_absolute_difference_as_percent_of_the_mean_size": 1.4, "mean_absolute_difference_in_changes_between_members_as_percent_of_their_mean_size": 5.5}, "PBEsol against r²SCAN": {"on_each_member's_sign": {"agree": 3, "disagree": 0}, "on_each_pair's_order": {"agree": 3, "disagree": 0}, "mean_difference": 0.00667, "mean_absolute_difference_as_percent_of_the_mean_size": 1.6, "mean_absolute_difference_in_changes_between_members_as_percent_of_their_mean_size": 8.2}}}, {"quantity": "shift from free hexyne's C bonded to 3 H and C, in eV", "methods_and_checks": ["Plane-wave PAW DFT in VASP 6.6.1, as the difference of total energies with and without a core hole, corrected on a surface for the hole's periodic images. Each functional takes the same structure, which r²SCAN+rVV10 in our DFT code relaxed, mostly from a learned potential's proposal. Each element's binding energies are tied to one measured line, so the functionals' agreement on their size shows little, and it's their changes between members that test them. The runs have a frozen core, and on our test molecules r²SCAN's 2p shifts of Al, Si, P and S were on average 6 to 7% larger than all-electron PySCF's, by up to 0.6 eV, and some metals' were off by as large a share or more. A small shift whose initial- and final-state parts nearly cancel can be off by a larger one. A member with unlike atoms of an element gives the sort that its note names. Unless the quantity names an element, that atom can be of another element from one member to the next, as the one that binds comes first. Outside metals each face has its own zero, its vacuum level, so a change of binding energy between faces includes that of their potentials, and spectra wouldn't show it as it stands. Members can differ in their site and coverage, and their own records have the known errors."], "members": [{"member": "Si(100)-(2×1), with one Cl on each dimer atom", "note": "1s of C in C6H10, bonded to 3 H and C; counted from free hexyne's C bonded to 3 H and C", "r²SCAN": -0.71, "HSE06": -0.71, "PBEsol": -0.78}, {"member": "Si(100)-(2×1), with one H on each dimer atom", "note": "1s of C in C6H10, bonded to 3 H and C; counted from free hexyne's C bonded to 3 H and C", "r²SCAN": -1.04, "HSE06": -1.08, "PBEsol": -1.08}, {"member": "Si(100)-(2×1), with one OH and one H on each dimer, and every OH on the same side of the row", "note": "1s of C in C6H10, bonded to 3 H and C; counted from free hexyne's C bonded to 3 H and C", "r²SCAN": -1.18, "HSE06": -1.18, "PBEsol": -1.22}], "agreement": {"margin": 0.1, "all methods": {"on_each_member's_sign": {"agree": 3, "disagree": 0}, "on_each_pair's_order": {"agree": 2, "disagree": 0, "too_close_to_tell": 1}}, "HSE06 against r²SCAN": {"on_each_member's_sign": {"agree": 3, "disagree": 0}, "on_each_pair's_order": {"agree": 2, "disagree": 0, "too_close_to_tell": 1}, "mean_difference": -0.0133, "mean_absolute_difference_as_percent_of_the_mean_size": 1.4, "mean_absolute_difference_in_changes_between_members_as_percent_of_their_mean_size": 8.5}, "PBEsol against r²SCAN": {"on_each_member's_sign": {"agree": 3, "disagree": 0}, "on_each_pair's_order": {"agree": 3, "disagree": 0}, "mean_difference": -0.05, "mean_absolute_difference_as_percent_of_the_mean_size": 5.1, "mean_absolute_difference_in_changes_between_members_as_percent_of_their_mean_size": 6.4}}}, {"quantity": "shift from the substrate's own line, of a surface atom that the species has changed, in eV", "methods_and_checks": ["Plane-wave PAW DFT in VASP 6.6.1, as the difference of total energies with and without a core hole, corrected on a surface for the hole's periodic images. Each functional takes the same structure, which r²SCAN+rVV10 in our DFT code relaxed, mostly from a learned potential's proposal. Each element's binding energies are tied to one measured line, so the functionals' agreement on their size shows little, and it's their changes between members that test them. The runs have a frozen core, and on our test molecules r²SCAN's 2p shifts of Al, Si, P and S were on average 6 to 7% larger than all-electron PySCF's, by up to 0.6 eV, and some metals' were off by as large a share or more. A small shift whose initial- and final-state parts nearly cancel can be off by a larger one. A member with unlike atoms of an element gives the sort that its note names. Unless the quantity names an element, that atom can be of another element from one member to the next, as the one that binds comes first. Outside metals each face has its own zero, its vacuum level, so a change of binding energy between faces includes that of their potentials, and spectra wouldn't show it as it stands. Members can differ in their site and coverage, and their own records have the known errors."], "members": [{"member": "Si(100)-(2×1), with one Cl on each dimer atom", "note": "2p3/2 of surface Si bonded to 3 Si, and to C of the species", "r²SCAN": 0.29, "HSE06": 0.3, "PBEsol": 0.25}, {"member": "Si(100)-(2×1), with one H on each dimer atom", "note": "2p3/2 of surface Si bonded to H and 2 Si, and to C of the species", "r²SCAN": 0.38, "HSE06": 0.37, "PBEsol": 0.3}, {"member": "Si(100)-(2×1), with one OH and one H on each dimer, and every OH on the same side of the row", "note": "2p3/2 of surface Si bonded to H and 2 Si, and to C of the species", "r²SCAN": 0.37, "HSE06": 0.35, "PBEsol": 0.28}], "agreement": {"margin": 0.1, "all methods": {"on_each_member's_sign": {"agree": 3, "disagree": 0}, "on_each_pair's_order": {"agree": 0, "disagree": 0, "too_close_to_tell": 3}}, "HSE06 against r²SCAN": {"on_each_member's_sign": {"agree": 3, "disagree": 0}, "on_each_pair's_order": {"agree": 0, "disagree": 0, "too_close_to_tell": 3}, "mean_difference": -0.00667, "mean_absolute_difference_as_percent_of_the_mean_size": 3.8, "mean_absolute_difference_in_changes_between_members_as_percent_of_their_mean_size": null}, "PBEsol against r²SCAN": {"on_each_member's_sign": {"agree": 3, "disagree": 0}, "on_each_pair's_order": {"agree": 0, "disagree": 0, "too_close_to_tell": 3}, "mean_difference": -0.07, "mean_absolute_difference_as_percent_of_the_mean_size": 20.2, "mean_absolute_difference_in_changes_between_members_as_percent_of_their_mean_size": null}}}]}